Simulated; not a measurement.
{"formula": "CsCuAuBr6", "space_group": "P1", "property": "magnetic ground state among collinear orders", "method": {"name": "r²SCAN+rVV10", "program": "dft", "known_error": "On insulators without a U in our tests, it told rightly whether a magnet has a net moment or is an antiferromagnet in 124 of 135, missed measured ordered moments by 0.4 μB on average, and gave an order to 9 of 22 that really have none. Its competing phases and elements may have used any of our builds. Put on one zero, their energies agreed within 0.13 meV per atom in nine of ten, but about one magnetic run in fifty ended in another state."}, "notes": ["The moments are spins alone, and a site's is that within a sphere whose radius is about 0.4 of its atom's shortest bond.", "A label such as Br2 counts that element's sites, in the structure's order.", "The values with spin–orbit coupling rest on a further run, with no atom moved and the spins started along c. All the others leave it out.", "r²SCAN binds monovalent Cu in halides too weakly against divalent Cu and the metal, by 0.3 to 0.5 eV for each Cu atom in our tests against measurement. So it makes the real CuCl, CuBr and CuI unstable, and halides with less Cu too stable.", "Without a U, the gap in r²SCAN+rVV10 of a compound with moments on an open d shell can be several times too narrow."], "caution": "Some of these results are doubtful; see the notes after them.", "values": {"magnetic_order": "ferromagnetic", "kind_of_order_is_decided_in_this_method": false, "net_moment_μB_per_formula_unit": 1.0, "magnetisation_T": 0.04, "site_moments_μB": {"Cu": 0.48, "Br2": 0.07, "Br3": 0.1, "Br5": 0.09, "Br6": 0.07}, "with_spin_orbit": {"sizes_of_spin_moments_μB": {"Cu": 0.48}, "net_spin_moment_μB_per_formula_unit": 0.99}, "without_it_on_the_same_k_points": {"sizes_of_spin_moments_μB": {"Cu": 0.48}, "net_spin_moment_μB_per_formula_unit": 1.0}, "list_of_orders": [{"order": "parallel spins", "energy_meV_per_magnetic_atom": 0}, {"order": "spins opposed in none of the Cu–Cu pairs at 6.12 Å, none at 6.53 Å and all at 7.99 Å", "energy_meV_per_magnetic_atom": 0.1}, {"order": "spins opposed in none of the Cu–Cu pairs at 6.12 Å, all at 6.53 Å and all at 7.99 Å", "energy_meV_per_magnetic_atom": 0.4}, {"order": "spins opposed in none of the Cu–Cu pairs at 6.12 Å, all at 6.53 Å and none at 7.99 Å", "energy_meV_per_magnetic_atom": 0.4}, {"order": "spins opposed in all of the Cu–Cu pairs at 6.12 Å, all at 6.53 Å and none at 7.99 Å", "energy_meV_per_magnetic_atom": 0.8}]}, "structure": {"cell": {"a": 6.529, "b": 6.121, "c": 7.993, "alpha": 92.06, "beta": 85.54, "gamma": 66.78}, "sites": [["Cs", "1a", 0, 0, 0], ["Cu", "1a", 0.5337, 0.7851, 0.2468], ["Au", "1a", 0.4551, 0.4402, 0.5649], ["Br", "1a", 0.1276, 0.4588, 0.7422], ["Br", "1a", 0.239, 0.8404, 0.4709], ["Br", "1a", 0.4002, 0.1884, 0.1908], ["Br", "1a", 0.6673, 0.0452, 0.6503], ["Br", "1a", 0.639, 0.6219, -0.0329], ["Br", "1a", 0.7841, 0.449, 0.3869]], "relaxed_in": "r²SCAN+rVV10", "starting_structure": "a calculated one from the Alexandria database"}, "ground_state": {"method": "r²SCAN+rVV10", "program": "dft", "energy_above_hull_meV_per_atom": 64}, "notes_on_the_results": {"notes": ["By their coarse meshes of k-points, the list's energies can be several meV off.", "The lowest orders that were compared lie within 1 meV per magnetic atom of each other, so in this method the crystal would order only below about 10 K, if at all, unless other pairs of spins couple more strongly.", "The crystal's relaxation moved far from the starting structure.", "The magnetic order is undecided, since the lowest states are too close to rank with confidence. One of them has opposed spins and no net moment, and the values are for another.", "This is the lowest state found from 13 collinear starts. The list's distances and energies, per Cu, are from rougher runs with fewer k-points, on the structure relaxed from parallel spins. With the full k-points, and relaxed only where that promised a gain, the best other state lies 0.1 meV per Cu higher. The gap depends on the order: in r²SCAN+rVV10 and on the same k-points, another state, with opposed spins and no net moment, has a gap that is 0.06 eV wider. The list leaves out further states, from +0.9 up."]}}